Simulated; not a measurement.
{"formula": "SrCaAuGa", "space_group": "Amm2", "property": "Bader charges", "method": {"name": "r²SCAN, with Bader's analysis of the density", "program": "our DFT code", "known_error": "In our tests on over 100 crystals, our DFT code's and VASP's mean charges of an element differed by 0.01 e in the median, and by about 0.3 e at most, in perchlorates, where our DFT code's match a calculation with all the electrons."}, "notes": ["A Bader charge is not an oxidation state: in a salt it's usually smaller, and in an alloy it also counts how the atoms share the space.", "Our own script averages the atoms' charges, and gives any maximum of the density on a bond between two like atoms of a non-metal or metalloid to those atoms.", "Electrons between the atoms, as in an electride, count as an atom's unless the density has a maximum there.", "The values leave out spin–orbit coupling."], "structure": {"cell": {"a": 4.507, "b": 4.332, "c": 11.534}, "sites": [["Sr", "2a", 0, 0, 0], ["Ca", "2b", 0.5, 0, 0.2867], ["Au", "2b", 0.5, 0, 0.5891], ["Ga", "2a", 0, 0, 0.7139]], "relaxed_in": "r²SCAN", "starting_structure": "a calculated one from the Alexandria database"}, "values": {"mean_charges_e": {"Sr": 1.32, "Ca": 1.34, "Au": -1.66, "Ga": -1.01}, "mean_basin_volumes_Å3": {"Sr": 21.5, "Ca": 16.8, "Au": 39.5, "Ga": 34.8}}, "ground_state": {"method": "r²SCAN", "program": "our DFT code", "energy_above_hull_meV_per_atom": 81, "magnetic_order": "none"}, "run_times": {"this_property": ["Our DFT code, r²SCAN single point with Bader charges (4 atoms, 1,944 k-points): 55 s on 4 vCPUs (AMD EPYC)."]}}